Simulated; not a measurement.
{"formula": "CsMnPaSe3", "space_group": "Cmcm", "property": "band gap", "method": {"name": "HSE06, without phonons or spin–orbit coupling", "program": "dft", "known_error": "In our tests HSE06 and r²SCAN disagreed on which magnets are half-metals, as on Co₂MnSi and Co₂FeSi, and we have no test of one spin's gap against measurement."}, "notes": ["HSE06 exaggerates a metal's splitting of the spins, and can make a half-metal of one that really has no such gap, or no moments.", "The calculation keeps the crystal's symmetry, so it could miss a gap that needs orbitals or charges to order, or atoms to pair.", "The remaining notes are on the crystal's structure and ground state.", "Few compounds of Pa have been made, so a missing competing phase is likelier than usual.", "A partly filled 5f shell has several states in r²SCAN, and a calculation can end in one that is up to 0.1 eV per atom above the lowest, with another gap and another ranking of the magnetic orders.", "r²SCAN puts the filled 5f levels of protactinium too high and the empty ones too low, which can close a gap, and then makes its magnetic order unreliable.", "r²SCAN+rVV10 can give a metal moments that are too large, or that the real one lacks, and can choose the wrong order."], "caution": "The crystal's structure or ground state is in some doubt; see the notes after the results.", "values": {"band_gap_eV": 0.0, "gap_of_one_spin_eV": 2.89}, "structure": {"cell": {"a": 4.222, "b": 15.73, "c": 10.875}, "sites": [["Cs", "4c", 0, 0.2609, 0.25], ["Mn", "4c", 0, 0.535, 0.25], ["Pa", "4a", 0, 0, 0], ["Se", "4c", 0, 0.9453, 0.25], ["Se", "8f", 0, 0.3792, 0.5558]], "relaxed_in": "r²SCAN+rVV10", "starting_structure": "a calculated one from the Alexandria database"}, "ground_state": {"method": "r²SCAN+rVV10", "program": "dft", "energy_above_hull_meV_per_atom": 6, "band_gap_eV": 0.0, "band_gap_with_spin_orbit_eV": 0.0, "magnetic_order": "ferrimagnetic", "kind_of_order_is_decided_in_this_method": false}, "notes_on_the_results": {"notes": ["The valence and conduction bands overlap, by at least 0.45 eV.", "It is a half-metal in HSE06: the majority spin has a gap of 2.89 eV, with the Fermi level about 2.3 eV above the gap's lower edge.", "In r²SCAN+rVV10 it is a half-metal too.", "The remaining notes are on the crystal's structure and ground state.", "The ground state's moments on protactinium are the spins alone, without the orbital moments that spin–orbit coupling brings. The real moments on protactinium, and their order, may be quite different, or they may vanish.", "The magnetic order is undecided, since the lowest states are too close to rank with confidence.", "The ground state's bands, in r²SCAN+rVV10, touch or overlap only slightly, and that functional can close a real gap."]}, "run_times": {"this_property": ["HSE06 single point with band energies (12 atoms, 60 k-points, bands at 6 k-points, spin-polarised): 19 min on 16 vCPUs (Intel Xeon).", "HSE06 single point with band energies (12 atoms, 60 k-points, bands at 6 k-points, spin-polarised): 11 min on 32 vCPUs (Intel Xeon).", "PBEsol+U single point, 3 runs (12 atoms, 10 k-points, spin-polarised): 22 s to 3.0 min each on 4 vCPUs (Intel Xeon), summing to 3.9 min.", "PBEsol+U search for the lowest filling of the orbitals (12 atoms, 10 k-points, spin-polarised, light settings): 3.4 min on 4 vCPUs (Intel Xeon).", "Together these used 11 vCPU-hours."]}}